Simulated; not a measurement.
{"title": "Ge dissolved in θ-TaN", "series": ["Ge in conducting nitrides, between the sites", "Ge in conducting nitrides, on a metal's site", "Ge in conducting nitrides, on a non-metal's site", "Guests in θ-TaN, between the sites", "Guests in θ-TaN, on the N site", "Guests in θ-TaN, on the Ta site"], "method": "Plane-wave PAW DFT in our DFT code, in a neutral periodic cell of the ideal crystal, of fixed size, at 0 K, with no zero-point energy or spin–orbit coupling. The learned potential PET-OMat-S 1.0 proposed starting structures, and gives none of the values. r²SCAN relaxed them with quicker settings: a 2×2×2 k-mesh, a smearing of 0.2 eV, coarser grids, larger cores for a host's late metals, and plane waves that fade out around 390 eV. r²SCAN's energies are single points at those structures, on a 6×6×6 mesh (interpolated from a coarser one) with that cutoff at 510 eV and a search for lower electronic and magnetic states, and are extrapolated from a smearing of 0.1 eV to none. PBEsol, RPBE and optB86b-vdW gave single points on the coarse mesh, with spin only where r²SCAN has moments and with those structures stretched to each one's own lattice, and take r²SCAN's correction for the mesh. Tantalum has 13 valence electrons.", "definitions": "A solution energy is that of putting one guest atom in the crystal, and is positive where that costs energy. The guest comes from diamond-cubic Ge. A removed host atom goes to a reservoir at either of two limits. Each is where the host meets that pure element (body-centred cubic Ta; N₂ gas) or, if that comes first, where the other element's vacancies cost nothing. Each method has its own limits, which are named as in r²SCAN. These are outer bounds, which ignore antisites, the host's other compounds and any that the guest would form. A relaxation volume is by how much the defect would swell the crystal at a fixed shape (which the bulk modulus also assumes), from the cell's pressure. The strain energy is roughly what that swelling would take off the solution energy, and hasn't been taken off. A route's highest saddle includes the making of any vacancy, and so is its activation energy in equilibrium, along its easiest direction. Routes and sites that aren't listed aren't compared, and may be lower.", "known_errors": "These solution energies haven't been checked against measurements. Interstitials' barriers in compounds haven't been checked against measurements. In compounds, activation energies were on average 51% off the measured ones, and 9 of 10 were too high. That misses our mark for the values. In tests, a final mesh 1.6 times as dense moved 9 solution energies by 0.03 eV on average (0.9% of their size, and 0.06 eV at most). Cells of twice the size moved 15 solution energies by 0.05 eV on average (1.4% of their size, and 0.19 eV at most). VASP in our DFT code's place moved 9 solution energies by 0.01 eV on average (0.3% of their size, and 0.03 eV at most).", "doubts": ["Some of these results are doubtful; see the notes after them."], "host": {"name": "θ-TaN", "structure": "WC type", "space_group": "P-6m2 (187)", "r²SCAN lattice constants, Å": [2.936, 2.936, 2.885], "r²SCAN bulk modulus, GPa": 357, "supercell": "128 sites, at least 11.54 Å from their images", "formation energy, eV per atom": {"r²SCAN": -1.33, "PBEsol": -1.33, "RPBE": -0.94, "optB86b-vdW": -1.33}, "r²SCAN mean Bader charges, e": {"Ta": 1.66, "N": -1.66}, "r²SCAN chemical potentials, in eV from the pure elements'": {"Ta-rich": {"Ta": 0.0, "N": -2.65}, "N-rich": {"Ta": -2.65, "N": 0.0}}}, "sites": {"on the Ta site": {"solution energy, eV": {"against pure Ta": {"r²SCAN": 4.92, "PBEsol": 4.32, "RPBE": 4.2, "optB86b-vdW": 4.4}, "Ta-rich": {"r²SCAN": 4.92, "PBEsol": 4.32, "RPBE": 4.2, "optB86b-vdW": 4.4}, "N-rich": {"r²SCAN": 2.26, "PBEsol": 1.65, "RPBE": 2.31, "optB86b-vdW": 1.73}}, "agreement": "r²SCAN, PBEsol, RPBE and optB86b-vdW put its value against pure Ta from 4.20 to 4.92 eV, a spread of 15% of r²SCAN's value.", "in r²SCAN": {"guest's nearest atoms' distances, Å": {"N": [2.35, 2.35, 2.36, 2.36, 2.37, 2.37], "Ta": [2.89, 2.89, 2.89, 2.89, 2.89, 2.89, 2.91, 2.91]}, "guest's Bader charge, e": 0.56, "guest's Bader volume, Å³": 12.6, "guest's moment, μB": 0.0, "relaxation volume, Å³": 1.1, "those distances in the perfect crystal, Å": {"N": [2.23, 2.23, 2.23, 2.23, 2.23, 2.23], "Ta": [2.88, 2.88]}, "guest's distance from the site, Å": 0.01, "largest move of a host atom, Å": 0.14, "strain energy of the fixed cell, eV": 0.0, "atoms around the guest (x y z from it, Å)": "N 0.00 1.76 -1.56; N 0.00 1.76 1.56; N -1.53 -0.90 -1.56; N -1.53 -0.90 1.56; N 1.54 -0.90 -1.56; N 1.54 -0.90 1.56; Ta 0.00 -0.01 -2.89; Ta 0.00 -0.01 2.89; Ta -1.45 2.50 0.00; Ta 1.45 2.50 0.00; Ta -2.89 -0.02 0.00; Ta 2.89 -0.02 0.00; Ta -1.45 -2.52 0.00; Ta 1.45 -2.52 0.00"}}, "on the N site": {"solution energy, eV": {"against pure N": {"r²SCAN": 7.09, "PBEsol": 6.91, "RPBE": 6.15, "optB86b-vdW": 6.92}, "Ta-rich": {"r²SCAN": 4.44, "PBEsol": 4.24, "RPBE": 4.26, "optB86b-vdW": 4.26}, "N-rich": {"r²SCAN": 7.09, "PBEsol": 6.91, "RPBE": 6.15, "optB86b-vdW": 6.92}}, "agreement": "r²SCAN, PBEsol, RPBE and optB86b-vdW put its value against pure N from 6.15 to 7.09 eV, a spread of 13% of r²SCAN's value.", "in r²SCAN": {"guest's nearest atoms' distances, Å": {"Ta": [2.36, 2.36, 2.36, 2.36, 2.36, 2.36], "N": [2.94, 2.94, 2.98, 2.98, 2.98, 2.98, 2.98, 2.98]}, "guest's Bader charge, e": -1.0, "guest's Bader volume, Å³": 13.9, "guest's moment, μB": 0.0, "relaxation volume, Å³": 13.8, "those distances in the perfect crystal, Å": {"Ta": [2.23, 2.23, 2.23, 2.23, 2.23, 2.23], "N": [2.88, 2.88]}, "guest's distance from the site, Å": 0.0, "largest move of a host atom, Å": 0.13, "strain energy of the fixed cell, eV": 0.15, "atoms around the guest (x y z from it, Å)": "Ta -1.56 0.90 -1.52; Ta -1.56 0.90 1.52; Ta 1.56 0.90 1.52; Ta 1.56 0.90 -1.52; Ta 0.00 -1.81 -1.52; Ta 0.00 -1.81 1.52; N 0.00 0.00 -2.94; N 0.00 0.00 2.94; N -1.50 2.57 0.00; N 1.50 2.57 0.00; N -2.98 0.01 0.00; N 2.98 0.01 0.00; N -1.48 -2.59 0.00; N 1.48 -2.59 0.00"}}, "added, as an interstitial": {"solution energy, eV": {"r²SCAN": 10.19, "PBEsol": 9.92, "RPBE": 9.53, "optB86b-vdW": 9.85}, "agreement": "r²SCAN, PBEsol, RPBE and optB86b-vdW put it from 9.53 to 10.19 eV, a spread of 6% of r²SCAN's value.", "in r²SCAN": {"form": "The guest is on a site of N, 0.09 Å from its centre. An atom of N lies off the sites, 1.88 Å from the guest.", "guest's nearest atoms' distances, Å": {"N": [1.88], "Ta": [2.38, 2.38, 2.4, 2.41, 2.43, 2.43]}, "guest's Bader charge, e": -0.48, "guest's Bader volume, Å³": 12.8, "guest's moment, μB": 0.0, "relaxation volume, Å³": 23.0, "atoms around the guest (x y z from it, Å)": "N 1.23 -0.71 1.23; Ta 1.52 0.95 -1.57; Ta -0.06 -1.79 -1.57; Ta -1.62 0.93 1.51; Ta -1.62 0.93 -1.53; Ta 1.55 1.13 1.49; Ta -0.21 -1.91 1.49; N -0.06 0.03 -2.97; N 3.00 0.12 -0.15; N 1.40 -2.66 -0.15; N -0.18 0.10 3.01; N 1.45 2.65 -0.05; N -1.56 2.59 -0.02; N -1.57 -2.58 -0.05; N -3.02 0.05 -0.02", "strain energy of the fixed cell, eV": 0.43}}}, "compared": {"Ta-rich": {"lowest of these sites": {"r²SCAN": "N site", "PBEsol": "N site", "RPBE": "Ta site", "optB86b-vdW": "N site"}, "each route's highest saddle over the guest on its lowest site, eV": {"as an interstitial": {"r²SCAN": 9.58, "PBEsol": 8.97, "RPBE": 8.81, "optB86b-vdW": 9.0}, "by N vacancies": {"r²SCAN": 6.71, "PBEsol": 6.16, "RPBE": 6.04, "optB86b-vdW": 6.19}}, "lowest of these routes": {"r²SCAN": "by N vacancies", "PBEsol": "by N vacancies", "RPBE": "by N vacancies", "optB86b-vdW": "by N vacancies"}}, "N-rich": {"lowest of these sites": {"r²SCAN": "Ta site", "PBEsol": "Ta site", "RPBE": "Ta site", "optB86b-vdW": "Ta site"}, "each route's highest saddle over the guest on its lowest site, eV": {"as an interstitial": {"r²SCAN": 11.76, "PBEsol": 11.57, "RPBE": 10.7, "optB86b-vdW": 11.52}, "by N vacancies": {"r²SCAN": 14.19, "PBEsol": 14.09, "RPBE": 11.71, "optB86b-vdW": 14.05}}, "lowest of these routes": {"r²SCAN": "as an interstitial", "PBEsol": "as an interstitial", "RPBE": "as an interstitial", "optB86b-vdW": "as an interstitial"}}}, "notes_on_the_results": {"doubts": ["In r²SCAN the guest and a vacancy on the N sites still attract by 0.33 eV when 5.09 Å apart. If that comes from the cell's size, that site's solution, binding and activation energies are off by up to as much.", "The route by N vacancies has doubts, which its own record lists."]}, "run_times": ["r²SCAN relaxation of the perfect supercell, in our DFT code (128 atoms): 56 s on 16 vCPUs (AMD EPYC).", "r²SCAN single points at the full cutoff, on the fine mesh with a search for lower electronic states, and on the coarse mesh, in our DFT code, 3 runs (128 atoms): 532 to 891 s each on 16 vCPUs (AMD EPYC, Intel Xeon).", "single points in PBEsol, RPBE, optB86b-vdW, in our DFT code, 3 runs (128 atoms): 117 to 210 s each on 8 vCPUs (AMD EPYC, Intel Xeon).", "relaxations of a reference crystal or molecule in each functional, in our DFT code, 8 runs (1 to 8 atoms): 5 to 23 s each on 8 vCPUs (AMD EPYC).", "a search for single sites' forms with the learned potential PET-OMat-S 1.0, which only proposes structures, 2 runs (128 atoms): 75 to 76 s each on 4 vCPUs (AMD EPYC).", "r²SCAN relaxations of one site, in our DFT code, 2 runs (128 atoms): 77 to 84 s each on 8 vCPUs (AMD EPYC).", "a search for forms and paths with the learned potential PET-OMat-S 1.0, which only proposes structures (129 atoms): 6,660 s on 8 vCPUs (AMD EPYC).", "a stretch of the search for the lowest path, which is many r²SCAN relaxations and elastic bands, in our DFT code, 8 runs (129 atoms): 2,787 to 5,304 s each on 16 vCPUs (AMD EPYC, Intel Xeon).", "a stretch of the search for the lowest path, which is many r²SCAN relaxations and elastic bands, in our DFT code, 3 runs (129 atoms): 88 to 1,489 s each on one H100.", "a search for forms and paths with the learned potential PET-MAD-S 1.6, which only proposes structures (129 atoms): 14,252 s on 8 vCPUs (AMD EPYC).", "r²SCAN single points at the full cutoff, on the fine mesh with a search for lower electronic states, and on the coarse mesh, in our DFT code, 6 runs (129 atoms): 34 to 60 s each on one H100.", "single points in PBEsol, RPBE, optB86b-vdW, in our DFT code (129 atoms): 32 s on one H100."]}